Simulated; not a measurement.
{"formula": "AlP", "space_group": "F-43m", "property": "a dopant's or impurity's charge states, levels and formation energy", "of": {"defect": "Pb on Al's site"}, "series": ["Guests on Al's site in AlP (F-43m)", "Pb on Al's site in different crystals"], "results": {"r²SCAN": {"method": {"name": "r²SCAN supercell at one k-point, searched from several starting structures in PBEsol, corrected for its size, and set against HSE06's band edges, with the energies of the states that are stable or nearly so from a larger supercell of 128 atoms", "program": "VASP 6.6.1 for the supercells and the alignment of the band edges, and our DFT code for the host's permittivities, gap in HSE06 and competing phases, with our own scripts for the search, the relaxations and the size correction", "known_error": "As it's run here, 16 levels of single donors were 0.12 eV from measured ones on average, or 39% of their mean depth. It gave no value for 4 more, which may be the harder ones. The tests of the method as it's run here weren't blind: the calculation, and our rules for which values count, were refined after results on those cases had been seen, though nothing was fitted to them. With earlier builds and no larger supercell, a blind test missed our pass mark on 20 donors, whose depths were 0.15 eV from measured ones on average (75% of the mean depth). Formation energies were checked only for 8 interstitial 3d metals in Si, and were 0.43 eV (16%) from measured ones on average, and mostly too low.", "formation_energies": "They are VASP's, all raised by 0.03 eV, which is our DFT code's difference from it on single points at a charge of +1, each with its own elements. That is because VASP's PAW files here are lighter."}, "values": {"host_band_gap_in_HSE06_eV": 2.28, "stable_charges": [1, 0], "further_charges_may_be_stable": true, "transition_levels": [{"charges": "+1/0", "above_valence_band_eV": null, "below_conduction_band_eV": null}], "formation_energy_with_fermi_level_at_valence_band_top_eV": {"+1": -0.36, "0": null, "-1": 3.93}, "formation_energy_with_fermi_level_in_mid_gap_eV": 0.78, "growth_for_these_energies": {"favours_the_defect": "most", "chemical_potentials_from_elements_at_0_K_eV": {"Pb": -0.04, "Al": -1.44}, "in_equilibrium_with": ["solid Pb₃P₂ from Alexandria", "solid PbP₇ from the Materials Project"]}, "unpaired_electrons": {"+1": 0, "0": 1}}, "bader_charges": {"method": "Bader's partition of r²SCAN's density in our DFT code, on VASP's structures and spins, in units of e. They are usually much smaller than formal charges.", "by_the_cell's_charge": {"+1": {"guest": 0.75, "atom_that_it_replaces": 2.21, "nearest_neighbours": [{"element": "P", "count": 4, "mean_charge": -1.71, "in_the_perfect_crystal": -2.21}]}}}, "second_code": {"method": "Our DFT code repeated the stable states in r²SCAN as single points on VASP's structures and spins, with its own PAW files and its own energies of the elements. It then searched each for a lower electronic state, with the spin free and the atoms held. The structures, the band edges, any change in a larger supercell and any hydrogen-like estimate are taken from the first calculation, so those aren't checked. For a localised carrier only the closed shell at its structure was repeated, since its energy is taken from that.", "formation_energy_from_the_elements_in_mid_gap": {"VASP_eV": 2.16, "dft_eV": 2.18, "difference_as_percent": 1.2}, "search_by_charge": {"+1": "It found no state more than 0.05 eV lower."}}}, "HSE06": {"method": {"name": "HSE06 supercell at one k-point, with the atoms relaxed from where r²SCAN left them after a search in PBEsol, and corrected for its size, with r²SCAN's changes of energy in a larger supercell of 128 atoms", "program": "Our DFT code, after the semilocal runs in VASP 6.6.1, with our own scripts for the search, the relaxations and the size correction", "known_error": "As it's run here, 19 levels of single donors were 0.10 eV from measured ones on average, or 32% of their mean depth. It gave no value for 1 more, which may be the harder ones. The tests of the method as it's run here weren't blind: the calculation, and our rules for which values count, were refined after results on those cases had been seen, though nothing was fitted to them. With an earlier build of VASP, no larger supercell and the atoms held, a blind test missed our pass mark on 20 donors, whose depths were 0.13 eV from measured ones on average (59% of the mean depth)."}, "values": {"host_band_gap_eV": 2.28, "stable_charges": [1, 0], "further_charges_may_be_stable": true, "transition_levels": [{"charges": "+1/0", "above_valence_band_eV": 1.95, "below_conduction_band_eV": 0.33}]}}, "DD-RSH-CAM": {"method": {"name": "DD-RSH-CAM supercell at one k-point, with the atoms relaxed from where r²SCAN left them after a search in PBEsol, and corrected for its size, with r²SCAN's changes of energy in a larger supercell of 128 atoms", "program": "Our DFT code, after the semilocal runs in VASP 6.6.1, with our own scripts for the search, the relaxations and the size correction", "known_error": "As it's run here, 20 levels of single donors were 0.15 eV from measured ones on average, or 50% of their mean depth, and mostly too deep. The tests of the method as it's run here weren't blind: the calculation, and our rules for which values count, were refined after results on those cases had been seen, though nothing was fitted to them. With an earlier build of VASP, no larger supercell and the atoms held, a blind test missed our pass mark on 17 donors, whose depths were 0.19 eV from measured ones on average (79% of the mean depth)."}, "values": {"host_band_gap_eV": 2.49, "stable_charges": [1, 0, -1], "further_charges_may_be_stable": true, "transition_levels": [{"charges": "+1/0", "above_valence_band_eV": 2.11, "below_conduction_band_eV": 0.38}, {"charges": "0/-1", "above_valence_band_eV": 2.48, "below_conduction_band_eV": 0.01}]}}}, "formation_energy_from_the_elements_in_mid_gap": {"about": "The guest comes from its element at 0 K, and any atom that it replaces returns to its own, so no compound limits their chemical potentials. The Fermi level is in the middle of HSE06's gap, and each method has its own lowest charge there. The elements have r²SCAN's structures and magnetic orders in each method, but for weak moments and moves worth under 0.05 eV, and any change that r²SCAN found in a larger supercell is added in each. Unless it's noted otherwise, the r²SCAN and rev-vdW-DF2 values are VASP's, shifted by our DFT code's difference from it on single points in r²SCAN. The HSE06 value comes from the same code and supercells as its levels, with no dispersion forces. The rev-vdW-DF2 value comes from single points in VASP on r²SCAN's structures and spins, at each charge within 0.5 eV of the lowest in r²SCAN. HSE06's and rev-vdW-DF2's formation energies haven't been checked against measurements.", "r²SCAN": {"program": "VASP, shifted towards our DFT code", "charge": 1, "energy_eV": 2.18}, "HSE06": {"program": "our DFT code", "charge": 1, "energy_eV": 2.23, "by_charge_with_fermi_level_at_valence_band_top_eV": {"+1": 1.09, "0": 3.05}}, "rev-vdW-DF2": {"program": "VASP, shifted towards our DFT code", "charge": 1, "energy_eV": 2.32}, "agreement": {"on_the_sign": "they agree", "spread_eV": 0.14, "spread_as_percent_of_the_mean_size": 6}}, "explaining_quantities": {"about": "These are for the first supercell, and the charges that came out stable, except those whose energy is only an estimate. Each functional relaxes from the last one's structure, and stops once it's predicted to gain under 8 meV more (16 in r²SCAN, after its first step), so distances may be a few hundredths of an Å off its own minimum, or still the last one's. One k-point can split bonds that should be equal, by as much as 6% for a soft centre in a narrow gap, and so a splitting of that size doesn't show a real distortion. A guest's move off its site may be false too. Orbitals are Kohn–Sham ones at the supercell's one k-point, which misses the band edges, and count from that functional's own valence-band top with no correction for the cell's charge, so they aren't transition levels. The nearest atoms needn't all be bonded.", "host_band_edges_on_r²SCAN's_structure_with_the_mean_potentials_aligned": {"r²SCAN": {"valence_band_top_eV": 0.0, "conduction_band_bottom_eV": 1.93}, "HSE06": {"valence_band_top_eV": -0.3, "conduction_band_bottom_eV": 1.98}}, "host_static_permittivity_in_r²SCAN_principal_values": [9.5, 9.5, 9.5], "r²SCAN": {"moments_and_shares": "within VASP's atomic spheres", "nearest_atoms_of_the_replaced_atom_Å": {"P": [2.37, 2.37, 2.37, 2.37]}, "by_charge": {"+1": {"nearest_atoms_Å": {"P": [2.55, 2.55, 2.56, 2.56]}, "guest_off_its_site_Å": 0.07, "largest_move_of_a_host_atom_Å": 0.23, "the_cell's_moment_μB": 0, "highest_filled_orbital": {"eV": -0.12, "percent_on_the_guest": 1}, "lowest_empty_orbital": {"eV": 1.93, "percent_on_the_guest": 33}}, "0": {"is_settled": false, "nearest_atoms_Å": {"P": [2.63, 2.63, 2.63, 2.64]}, "guest_off_its_site_Å": 0.04, "largest_move_of_a_host_atom_Å": 0.29, "percent_of_the_trapped_carrier_on_the_guest": 30}}}, "HSE06": {"moments_and_shares": "Hirshfeld's and Voronoi's, in our DFT code", "nearest_atoms_of_the_replaced_atom_Å": {"P": [2.37, 2.37, 2.37, 2.37]}, "by_charge": {"+1": {"nearest_atoms_Å": {"P": [2.56, 2.56, 2.56, 2.57]}, "guest_off_its_site_Å": 0.07, "largest_move_of_a_host_atom_Å": 0.24, "the_cell's_moment_μB": 0, "highest_filled_orbital": {"eV": -0.17, "percent_on_the_guest": 1}, "lowest_empty_orbital": {"eV": 2.46, "percent_on_the_guest": 15}}, "0": {"no_atom_moved_in_this_functional": true, "nearest_atoms_Å": {"P": [2.63, 2.63, 2.63, 2.64]}, "guest_off_its_site_Å": 0.04, "largest_move_of_a_host_atom_Å": 0.29, "the_cell's_moment_μB": 1, "moment_on_the_guest_μB": 0.14, "highest_filled_orbital": {"eV": 1.83, "percent_on_the_guest": 16}, "lowest_empty_orbital": {"eV": 2.54, "percent_on_the_guest": 14}}}}, "DD-RSH-CAM": {"moments_and_shares": "Hirshfeld's and Voronoi's, in our DFT code", "nearest_atoms_of_the_replaced_atom_Å": {"P": [2.37, 2.37, 2.37, 2.37]}, "by_charge": {"+1": {"nearest_atoms_Å": {"P": [2.57, 2.57, 2.57, 2.57]}, "guest_off_its_site_Å": 0.07, "largest_move_of_a_host_atom_Å": 0.25, "the_cell's_moment_μB": 0, "highest_filled_orbital": {"eV": -0.17, "percent_on_the_guest": 1}, "lowest_empty_orbital": {"eV": 2.73, "percent_on_the_guest": 15}}, "0": {"no_atom_moved_in_this_functional": true, "nearest_atoms_Å": {"P": [2.63, 2.63, 2.63, 2.64]}, "guest_off_its_site_Å": 0.04, "largest_move_of_a_host_atom_Å": 0.29, "the_cell's_moment_μB": 1, "moment_on_the_guest_μB": 0.14, "highest_filled_orbital": {"eV": 1.88, "percent_on_the_guest": 16}, "lowest_empty_orbital": {"eV": 2.8, "percent_on_the_guest": 13}}, "-1": {"nearest_atoms_Å": {"P": [2.66, 2.66, 2.67, 2.76]}, "guest_off_its_site_Å": 0.59, "largest_move_of_a_host_atom_Å": 0.45, "the_cell's_moment_μB": 0, "highest_filled_orbital": {"eV": 1.74, "percent_on_the_guest": 15}, "lowest_empty_orbital": {"eV": 3.12, "percent_on_the_guest": 2}}}}}, "structure": {"host": {"relaxed_in": "r²SCAN", "relaxed_by": "our DFT code", "cell": {"a": 5.478}, "sites": [["Al", "4a", 0, 0, 0], ["P", "4c", 0.25, 0.25, 0.25]], "starting_structure": "a measured one from the Crystallography Open Database"}, "defect_in_r²SCAN": {"supercell_vectors_Å": [[-8.218, 0.0, 8.218], [0.0, 8.218, 8.218], [-8.218, 8.218, 0.0]], "the_16_nearest_atoms_from_the_guest_by_charge_Å": {"+1": [["P", -1.44, -1.52, 1.46], ["P", 1.45, -1.53, -1.44], ["P", -1.5, 1.43, -1.5], ["P", 1.51, 1.42, 1.51], ["Al", 0.02, 2.71, -2.78], ["Al", -2.78, 2.72, 0.02], ["Al", 2.79, 2.71, -0.01], ["Al", -0.01, 2.71, 2.79], ["Al", 2.77, -0.05, -2.76], ["Al", -2.75, -0.06, 2.77], ["Al", -2.78, -0.1, -2.78], ["Al", 2.79, -0.11, 2.79], ["Al", -2.75, -2.83, -0.02], ["Al", -0.02, -2.83, -2.75], ["Al", 2.77, -2.83, 0.04], ["Al", 0.04, -2.83, 2.77]], "0, not settled": [["P", 1.52, -1.49, -1.55], ["P", -1.56, -1.48, 1.53], ["P", 1.49, 1.56, 1.51], ["P", -1.52, 1.54, -1.51], ["Al", 2.75, -2.74, -0.01], ["Al", -0.02, -2.73, 2.76], ["Al", 2.74, 0.02, 2.76], ["Al", -0.02, -2.74, -2.78], ["Al", -2.79, -2.73, 0.0], ["Al", -2.78, 0.02, -2.77], ["Al", 2.76, 0.03, -2.79], ["Al", 2.75, 2.8, -0.01], ["Al", -0.03, 2.8, 2.76], ["Al", -0.01, 2.79, -2.77], ["Al", -2.8, 0.03, 2.77], ["Al", -2.78, 2.79, 0.0]]}}}, "notes": {"on all the methods": ["Charges from +1 to −1 were calculated, in a supercell of 54 atoms whose images lie 11.6 Å apart. There, at one mean-value k-point, away from Γ, VASP relaxed 34 defect structures with PBEsol, and then, with r²SCAN, the best at each charge that the defect held. A relaxation stops, often at its first step in the second functional, once it is predicted to gain under 4 meV more in the first or 8 meV in the second (16 after its first step), and that gain is counted. One that runs out of steps may have up to 50 meV left. The size correction (after Kumagai and Oba) uses a static permittivity of 9.5. Of the structures in PBEsol, 20 began from random distortions, at charges of +1, 0 and −1. Where PBEsol left other forms near the best there, the lowest few were relaxed in r²SCAN too. Last, four in PBEsol began from the best structure of a nearby charge. That stage found no clearly lower state that is counted.", "Spin–orbit coupling is left out, and could move a level in the 6p shell of Pb by half an eV or more, though hardly one in its 6s shell.", "Only the nearest neighbours are listed, so longer bonds may be left out.", "Every value leaves out spin–orbit coupling, which in r²SCAN narrows the host's gap by 0.02 eV (1%).", "The host was relaxed with its symmetry kept. On a coarser k-mesh that both codes took, VASP's gap with the supercell's PAW files differs from our DFT code's in HSE06 by +0.004 eV (+0.2%), and in DD-RSH-CAM by +0.014 eV (+0.6%).", "DD-RSH-CAM's share of exact exchange comes from the electronic permittivity in r²SCAN, and wasn't made self-consistent. Fitted to the screening in the random-phase approximation on r²SCAN's bands, its inverse range is 1.23 Å⁻¹.", "The search can still miss a lower structure. In 91 settled defects of a random sample, twelve further random starting structures at each charge that they held lowered the least energy at some Fermi level by over 0.1 eV in 11, in r²SCAN's first supercell. The median of those falls was 0.4 eV (17% of the gap), and the largest 1.9 eV. Counting unstable charges too, 27 of 424 states fell by over 0.1 eV. This record's values include no such further random structures.", "To scale any error here, 0.1 eV is 4.4% of this crystal's gap in HSE06. The tests and other runs of ours that the methods' notes cite mostly used earlier builds of the programs."], "on r²SCAN": ["Aligned by the mean electrostatic potential, HSE06's valence-band top lies 0.30 eV below r²SCAN's, and its conduction-band bottom 0.05 eV above r²SCAN's, whose gap is 1.93 eV with the supercell's settings. Unless it is said below, a deep level stays put while those edges move, so its depth changes by that edge's shift.", "With r²SCAN, VASP also relaxed the states that are stable or nearly so in a larger supercell, of 128 atoms whose images lie 15.5 Å apart, and corrected them likewise. That changed their energies by −0.02 eV at +1, −0.09 eV at 0 and −0.07 eV at 0 with the electron trapped. The results include those changes, while the structures and the relaxation that follows a capture are the first cell's. Any other charge takes the change of the nearest one that was repeated without a trapped carrier. Counting from the valence-band top, the first cell alone gave (+1/0) at 1.67 eV. Not all of that is settled.", "It isn't known whether the defect can turn negative.", "At a charge of +1, it has 4 P at 2.56 Å, where Al had 4 P at 2.37 Å. At a charge of 0 the defect has the localised electron. 30% of its orbital is on one Pb, with 55% in all on four P nearby. The Pb's 4 bonds to P, of 2.56 Å, lengthen by 0.08 Å.", "At a charge of −1 it or the atoms near it can rearrange, but the best such structure that was found misses being stable by 0.38 eV where it comes nearest: it has 4 P at 2.66 to 2.79 Å, where Al had 4 P at 2.37 Å, and lies 0.6 Å off the site.", "The following capture's numbers are only for information, and aren't settled, since the energy of one of its two charges isn't. At a charge of 0 the defect can capture a hole from the valence-band top, which frees 1.63 eV. The atoms then move, by 2.0 amu^½ Å in mass-weighted distance, and give 0.27 eV to phonons, so the emission peaks at 1.35 eV. Of that relaxation, 0.05 eV is the correction for the cell's size, mostly for the ions' polarisation beyond it. The motion and its forces are only those within the cell. By the forces that set off that motion, the phonons' mean energy is 43 meV, and so the Huang–Rhys factor is 6.3. That makes the band 0.26 eV wide at half its height in the cold, and 0.31 eV at 300 K. The two states' parabolas cross 1.7 eV up, which is the classical barrier to capture without light. Any error in HSE06's gap passes into these energies.", "At a charge of 0 the electron is loosely trapped. In our tests such ones came out up to 1.1 eV deeper than in HSE06, so that charge's energy and levels aren't settled.", "These numbers aren't settled, and are only for information. With the Fermi level at the valence-band top, the formation energy came out at 1.26 eV at a charge of 0. A localised carrier's energy is from an orbital of the distorted cell without it, and moves with its band edge from r²SCAN to HSE06. Counted from the valence-band top, the runs put the level (+1/0) at 1.63 eV.", "With the Fermi level less than 0.36 eV above the valence-band top its energy is below zero, so it would form until it had pushed the Fermi level back.", "The chemical potentials rest on energies at 0 K in r²SCAN, by our DFT code, of the elements, the host and any competing phases, each relaxed within its symmetry and searched for lower magnetic states in small cells. Those phases were picked from lists of known and predicted crystals by earlier calculations and learned potentials' estimates, so one may have been missed. Unmeasured cells that seem to be only the host with a little of the guest weren't counted.", "The potentials depend on a compound of which our lists have no measured structure. If it isn't really so stable, the defect would usually cost less."], "on HSE06": ["Our DFT code then relaxed the perfect cell and four of the defect's structures in HSE06, on the same lattice. The perfect cell's atoms hardly moved. The valence-band top is the perfect cell's highest level, moved by HSE06's step from its k-point to the true top, and the gap of 2.3 eV is HSE06's by our DFT code.", "At each structure's end our DFT code searched for a lower electronic state, with the net spin free. The atoms were held in that search, so it can miss a state that is lower only once they have moved. For the states that count it found none more than 0.03 eV lower.", "With r²SCAN, VASP also relaxed the states that are stable or nearly so in a larger supercell, of 128 atoms whose images lie 15.5 Å apart, and corrected them likewise. That changed their energies by −0.02 eV at +1 and −0.07 eV at 0. HSE06 wasn't run in that cell, and its energies at those charges are given the same changes. Any other charge takes the change of the nearest one that was repeated without a trapped carrier. Where its own electron is spread and not trapped, that state takes the change of the one without it.", "No negative state was found to be stable in the gap (but no starting structure put a second electron into the first one's distortion).", "Counting from the valence-band top, the study from r²SCAN's energies, in the same gap, has (+1/0) at 1.63 eV. That study's energy at a charge of 0 isn't plain r²SCAN's, whose self-interaction tends to spread a carrier. The trapped electron's energy is taken from its orbital, as calculated in the same structure without that carrier. Not all of that study's levels are settled.", "At a charge of +1, it has 4 P at 2.56 Å, where Al had 4 P at 2.37 Å. At a charge of 0, with one unpaired electron and 67% of the atoms' spin on four P and one Pb, it has 4 P at 2.63 Å, where Al had 4 P at 2.37 Å.", "At a charge of −1 it can rearrange, but the best such structure that was found misses being stable by 0.07 eV where it comes nearest: it has 4 P at 2.67 to 2.75 Å, where Al had 4 P at 2.37 Å, and lies 0.6 Å off the site.", "The defect's own relaxation in HSE06 gained 0.00 eV at +1, 0.00 eV at 0 and 0.00 eV at −1. With self-interaction taken out, the study in r²SCAN traps an electron 0.66 eV from the conduction-band bottom, at a charge of 0. Methods can differ by half an eV or more on such a carrier, even on one structure.", "Of that relaxation, 0.06 eV is the correction for the cell's size, mostly for the ions' polarisation beyond it. The motion and its forces are only those within the cell. By the forces that set off that motion, the phonons' mean energy is 43 meV, and so the Huang–Rhys factor is 7.2. That makes the band 0.27 eV wide at half its height in the cold, and 0.33 eV at 300 K. The two states' parabolas cross 2.2 eV up, which is the classical barrier to capture without light. Any error in HSE06's gap passes into these energies. Stiff modes rule the phonons' mean energy, so the Huang–Rhys factor is a lower bound. This hybrid's light, as it's calculated here, wasn't checked against measurement."], "on DD-RSH-CAM": ["Our DFT code then relaxed the perfect cell and four of the defect's structures in DD-RSH-CAM, on the same lattice. The perfect cell's atoms hardly moved. The valence-band top is the perfect cell's highest level, moved by DD-RSH-CAM's step from its k-point to the true top, and the gap of 2.5 eV is DD-RSH-CAM's by our DFT code. DD-RSH-CAM's share of exact exchange falls from 100% at short range to 14% at long range, which is the inverse of the crystal's electronic permittivity, and is half way between at 0.4 Å.", "At each structure's end our DFT code searched for a lower electronic state, with the net spin free. The atoms were held in that search, so it can miss a state that is lower only once they have moved. For the states that count it found none more than 0.03 eV lower.", "With r²SCAN, VASP also relaxed the states that are stable or nearly so in a larger supercell, of 128 atoms whose images lie 15.5 Å apart, and corrected them likewise. That changed their energies by −0.02 eV at +1 and −0.07 eV at 0. DD-RSH-CAM wasn't run in that cell, and its energies at those charges are given the same changes. Any other charge takes the change of the nearest one that was repeated without a trapped carrier. Where its own electron is spread and not trapped, that state takes the change of the one without it.", "Counting from the valence-band top, the study from r²SCAN's energies, in HSE06's gap of 2.3 eV, has (+1/0) at 1.63 eV. That puts (+1/0) 0.66 eV below HSE06's conduction-band bottom. That study's energy at a charge of 0 isn't plain r²SCAN's, whose self-interaction tends to spread a carrier. The trapped electron's energy is taken from its orbital, as calculated in the same structure without that carrier. Not all of that study's levels are settled.", "At a charge of +1, it has 4 P at 2.57 Å, where Al had 4 P at 2.37 Å. At a charge of 0, with one unpaired electron and 66% of the atoms' spin on four P and one Pb, it has 4 P at 2.63 Å, where Al had 4 P at 2.37 Å. At a charge of −1, it has 4 P at 2.66 to 2.76 Å, where Al had 4 P at 2.37 Å, and lies 0.6 Å off the site.", "The defect's own relaxation in DD-RSH-CAM gained 0.00 eV at +1, 0.00 eV at 0 and 0.01 eV at −1. With self-interaction taken out, the study in r²SCAN traps an electron 0.66 eV from the conduction-band bottom, at a charge of 0. Methods can differ by half an eV or more on such a carrier, even on one structure.", "Of that relaxation, 0.06 eV is the correction for the cell's size, mostly for the ions' polarisation beyond it. The motion and its forces are only those within the cell. By the forces that set off that motion, the phonons' mean energy is 43 meV, and so the Huang–Rhys factor is 6.9. That makes the band 0.27 eV wide at half its height in the cold, and 0.32 eV at 300 K. The two states' parabolas cross 2.7 eV up, which is the classical barrier to capture without light. Any error in DD-RSH-CAM's gap passes into these energies. Stiff modes rule the phonons' mean energy, so the Huang–Rhys factor is a lower bound. This hybrid's light, as it's calculated here, wasn't checked against measurement.", "No starting structure put a second electron into the first one's distortion, so a state with two may lie lower than any here, which would deepen its level or add one.", "The level (0/−1) lies so near the conduction-band bottom that the charge −1 may not be stable."]}, "run_times": ["HSE06 single point, with a search for lower states, in our DFT code, 2 runs (54 atoms): 37 to 66 s each on 8 vCPUs (AMD EPYC, Intel Xeon).", "HSE06 relaxation, with a search for lower states, in our DFT code, 6 runs (54 atoms): 26 to 473 s each on 8 vCPUs (AMD EPYC, Intel Xeon).", "HSE06 band edges of the host in our DFT code (2 atoms): 4 s on 16 vCPUs (AMD EPYC).", "DD-RSH-CAM single point, with a search for lower states, in our DFT code, 2 runs (54 atoms): 52 to 87 s each on 8 vCPUs (AMD EPYC, Intel Xeon).", "DD-RSH-CAM relaxation, with a search for lower states, in our DFT code, 6 runs (54 atoms): 34 to 541 s each on 8 vCPUs (AMD EPYC, Intel Xeon).", "DD-RSH-CAM band edges of the host in our DFT code (2 atoms): 5 s on 16 vCPUs (AMD EPYC).", "HSE06 single point of a reference in our DFT code, 2 runs (1 atoms): 11 to 15 s each on 8 vCPUs (AMD EPYC).", "r²SCAN single point, with a search for lower states, in our DFT code, 3 runs (54 atoms): 22 to 72 s each on 8 vCPUs (AMD EPYC, Intel Xeon).", "r²SCAN single point of a reference in our DFT code, 2 runs (1 atoms): 5 to 6 s each on 8 vCPUs (AMD EPYC, Intel Xeon)."]}